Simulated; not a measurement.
{"fragment": "Al(CH3CH(CH2)CH3)Cl2", "formula": "AlC4H9Cl2", "abbreviations": {"CH3CH(CH2)CH3": "isobutyl, C4H9"}, "face": "NiAl(100)", "about": "Part of a network of reactions for the thermal atomic layer deposition of NiAl on itself. The slab was cut from the crystal at rev-vdW-DF2's lattice (a = 2.881 Å), and is 8.6 Å thick, with its lowest 57% of atoms held and Al outermost. In rev-vdW-DF2 its surface energy is 26% above that of the lowest face that was tried, (110), at chemical potentials midway between those of the film's equilibria with its two neighbouring solids. In rev-vdW-DF2's tests of this slab with Cl, CO and an adatom, a finer k-mesh than the energies' moved an energy of adsorption by up to 0.02 eV (1.4%), a wider cell (where the site was the same) by 0.007 eV (0.4%), and more held layers by 0.03 eV (1.9%), where the percentages are of those energies' mean size.", "method": "Plane-wave PAW DFT. rev-vdW-DF2 made the structures and vibrations, from starts that learned potentials proposed, and r²SCAN+rVV10, optB88-vdW and RPBE are single points on those structures. optB88-vdW is close kin to rev-vdW-DF2, so their agreement shows little, and RPBE has no dispersion, so it binds large fragments too weakly. A star marks what is adsorbed. Each fragment is alone in its cell on a clean face, where a film that grows is crowded and rough. Energies are electronic, with no zero-point energy unless they say so. The slab is Al48Ni36, with its lowest 48 atoms held, in a cell of 1.00 nm² by 27.5 Å, with a dipole correction. Its k-mesh is 2×2 shifted for structures and 3×3 shifted for energies, which are extrapolated from a Gaussian smearing of 0.2 eV. Each energy had a search for lower electronic states. rev-vdW-DF2's also tested for a magnet, and the other methods have spin only where it found one. Free molecules and solids were relaxed in rev-vdW-DF2 too, in cells and meshes of their own, and each method has one cutoff for them and the slab. Atoms count as bonded within 1.22 times the sum of their covalent radii plus 0.1 Å, and hollows of different stacking aren't told apart. Wavenumbers are with the slab held still, so by the reduced mass the stretch of a bond to one of its atoms is too low, by up to about half where that atom is much the lighter.", "search": "The learned potential PET-MAD relaxed 112 starts, which were made by docking it at random sites. It then tried 96 changes to the lowest. Another learned potential relaxed 144 more starts. DFT relaxed 5 of the proposed structures.", "known_errors": ["Against 9 binding energies of H, O and small molecules on Ru, Rh and Ir, derived from measurements, the mean absolute error was 0.33 eV (29% of the mean size) in rev-vdW-DF2, 0.49 (43%) in r²SCAN+rVV10, 0.33 (29%) in optB88-vdW and 0.29 (25%) in RPBE. In rev-vdW-DF2, all of them were too strong. RPBE's error is mostly that of NH₃ and two alkanes, which it binds too weakly or not at all. In rev-vdW-DF2, 7 differences between them of over 0.2 eV (0.61 on average) were 25% off, and 100% had the right sign. So rev-vdW-DF2 missed our pass mark (0.2 eV and 25%, with differences under 50% off and 85% right in sign). Trends between faces are barely tested. No measured case had a halogen, a precursor or a large ligand, or was on Mo or a compound.", "In all 26 whole reactions that were checked against tabulated enthalpies (of metal halides, carbonyls and RuO₄), all four methods put the way from the gaseous precursor to the film too far uphill, by a mean 1.6 to 1.9 eV a molecule (47% to 57% of the mean size). Their spread doesn't show this error, and how it's shared among the steps is unknown.", "A random 75 early fragments were searched again, about three times as hard and from another seed. In rev-vdW-DF2 that found a state over 0.1 eV lower (3% of a mean formation energy) in 6 of them, by at most 0.8 eV. The larger ones among them had had about 50 to 65 starts on PET-MAD, where later ones have 112."], "first_starts_that_became_something_else_on_PET-MAD": {"Al(CH3CH(CH2)CH3)Cl* + Cl*": 8, "AlCl2* + CH3CH(CH2)CH3*": 4}, "adsorption_energy_eV": {"reaction": "Al(CH3CH(CH2)CH3)Cl2(g) → Al(CH3CH(CH2)CH3)Cl2*", "rev-vdW-DF2": -2.71, "r²SCAN+rVV10": -2.88, "optB88-vdW": -2.82, "RPBE": -1.59, "range": "1.29 eV, 52% of their mean size (0.17 eV without RPBE)", "signs": "agree"}, "formation_energy_eV": {"reaction": "Al(solid) + 4 CH4(g) + 2 HCl(g) → Al(CH3CH(CH2)CH3)Cl2* + 4.5 H2(g)", "rev-vdW-DF2": -2.32, "r²SCAN+rVV10": -2.24, "optB88-vdW": -2.69, "RPBE": -0.53, "range": "2.16 eV, 111% of their mean size (0.45 eV without RPBE)", "signs": "agree"}, "desorption": {"about": "Whole, by detailed balance with an ideal gas, assuming that every collision sticks with no barrier, on 15 sites a nm². It may react sooner. The adsorbate's atoms vibrate harmonically on a rigid slab, with imaginary modes and those under 50 cm⁻¹ raised to that, which understates the entropy of what is loosely bound.", "°C": [200, 300, 400], "rev-vdW-DF2_zero_point_change_on_adsorbing_eV": 0.0, "free_energy_of_adsorption_at_10_Pa_eV": {"rev-vdW-DF2": [-1.3, -1.02, -0.74], "r²SCAN+rVV10": [-1.47, -1.19, -0.91], "optB88-vdW": [-1.41, -1.13, -0.85], "RPBE": [-0.18, 0.1, 0.38]}, "log10_rate_constant_per_s": {"rev-vdW-DF2": [-10.0, -5.2, -1.8], "r²SCAN+rVV10": [-11.9, -6.7, -3.1], "optB88-vdW": [-11.2, -6.1, -2.6], "RPBE": [1.9, 4.7, 6.6], "range": [13.8, 11.4, 9.7], "range_without_RPBE": [1.9, 1.5, 1.3]}}, "in_rev-vdW-DF2": {"bonded": "Al to 1 Al; Cl to 1 Al (×2)", "bonds_to_the_slab_Å": {"Al1–Al(s)": [2.54], "Cl15–Al(s)": [2.35], "Cl16–Al(s)": [2.34]}, "own_bonds_Å": {"Al1–C2": 1.98, "C2–C5": 1.54, "C5–C7": 1.53, "C5–C11": 1.53, "Al1–Cl15": 2.39, "Al1–Cl16": 2.4}, "bader_charge_e": -1.32, "bader_charges_e": {"Al1": 1.17, "C2": -0.67, "C5": 0.09, "C7": 0.01, "C11": 0.01, "Cl15": -0.89, "Cl16": -0.89}, "work_function_eV": {"clean": 4.22, "with_it": 4.12}, "largest_move_of_a_slab_atom_Å": 0.11, "wavenumbers_cm-1": "41 48 62 65 69 86 100 135 161 189 195 213 239 272 276 286 347 366 481 609 657 790 896 940 945 994 1003 1156 1159 1180 1288 1313 1345 1362 1391 1424 1434 1440 1450 2872 2887 2903 2910 2949 2966 2972 2997 3000", "poses_and_their_eV_above_it_on_the_structures_mesh": [["Al to 1 Al; Cl to 1 Al (×2)", 0.0], ["Al to 1 Al; Cl to 1 Al (×2)", 0.03], ["Al to 2 Al; Cl to 1 Al (×2)", 0.26]], "structure_Å": "Al1 0.00 0.00 2.50; C2 0.11 -0.63 4.38; H3 0.36 0.25 5.00; H4 -0.90 -0.95 4.68; C5 1.12 -1.77 4.64; H6 1.14 -1.96 5.73; C7 0.68 -3.07 3.96; H8 -0.33 -3.38 4.28; H9 1.37 -3.89 4.18; H10 0.65 -2.94 2.86; C11 2.53 -1.38 4.21; H12 3.26 -2.17 4.45; H13 2.58 -1.23 3.11; H14 2.86 -0.45 4.68; Cl15 -2.10 1.14 2.39; Cl16 1.50 1.87 2.38; Al(s) 0.14 -0.65 0.05; Al(s) -2.25 1.04 0.05; Al(s) 1.68 1.83 0.05"}, "run_times": ["a search for a fragment's poses with the learned potential PET-MAD (100 atoms): 961 s on 16 vCPUs (Intel Xeon).", "relaxations with a learned potential, and not DFT (100 atoms): 32 s on one shared H100.", "rev-vdW-DF2 relaxation of a slab, 6 runs (84 to 100 atoms): 53 to 468 s each on 16 vCPUs (AMD EPYC, Intel Xeon).", "rev-vdW-DF2 single point on a slab, with a search for lower electronic states, 3 runs (84 to 100 atoms): 37 to 271 s each on 16 vCPUs (AMD EPYC, Intel Xeon).", "r²SCAN+rVV10 single point on a slab, with a search for lower electronic states, 2 runs (84 to 100 atoms): 130 to 369 s each on 16 vCPUs (AMD EPYC, Intel Xeon).", "optB88-vdW single point on a slab, with a search for lower electronic states, 2 runs (84 to 100 atoms): 73 to 109 s each on 16 vCPUs (Intel Xeon).", "RPBE single point on a slab, with a search for lower electronic states, 2 runs (84 to 100 atoms): 44 to 151 s each on 16 vCPUs (Intel Xeon).", "rev-vdW-DF2 force constants of an adsorbate by finite differences in the DFT code, 3 runs (100 atoms): 396 to 1,252 s each on 16 vCPUs (AMD EPYC, Intel Xeon)."]}